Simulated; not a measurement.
{"formula": "YNi4Cu8", "space_group": "I4/mmm", "property": "Bader charges", "method": {"name": "r²SCAN, with Bader's analysis of the density", "program": "our DFT code", "known_error": "In our tests on over 100 crystals, our DFT code's and VASP's mean charges of an element differed by 0.01 e in the median, and by about 0.3 e at most, in perchlorates, where our DFT code's match a calculation with all the electrons."}, "notes": ["Sites are numbered by element in the order of the structure's list, and are given only where an element's atoms differ by 0.05 e or more.", "A Bader charge is not an oxidation state: in a salt it's usually smaller, and in an alloy it also counts how the atoms share the space.", "Our own script averages the atoms' charges, and gives any maximum of the density on a bond between two like atoms of a non-metal or metalloid to those atoms.", "Electrons between the atoms, as in an electride, count as an atom's unless the density has a maximum there."], "structure": {"cell": {"a": 8.255, "c": 4.751}, "sites": [["Y", "2a", 0, 0, 0], ["Ni", "8f", 0.25, 0.25, 0.25], ["Cu", "8i", 0.3521, 0, 0], ["Cu", "8j", 0.2759, 0.5, 0]], "relaxed_in": "r²SCAN", "starting_structure": "a calculated one from the Alexandria database"}, "values": {"mean_charges_e": {"Y": 1.79, "Ni": -0.26, "Cu": -0.09}, "charges_of_unlike_sites_e": {"Cu1": -0.02, "Cu2": -0.17}, "mean_basin_volumes_Å3": {"Y": 14.1, "Ni": 12.0, "Cu": 12.5}}, "ground_state": {"method": "r²SCAN", "program": "our DFT code", "energy_above_hull_meV_per_atom": 35, "magnetic_order": "none"}, "run_times": {"this_property": ["Our DFT code, r²SCAN single point with Bader charges (13 atoms, 648 k-points): 68 s on 4 vCPUs (Intel Xeon)."]}}